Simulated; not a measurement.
{"formula": "BaMgTl", "space_group": "P4/nmm", "property": "electric field gradients and quadrupole couplings", "method": {"name": "r²SCAN", "program": "dft", "known_error": "In our tests on 74 crystals, 83 quadrupole couplings of various elements lay typically 10% from the measured ones, and within 25% four times in five, though small ones can be far off."}, "notes": ["The gradients are for atoms at rest. Vzz is the tensor's principal value of largest size. A coupling is the size of eQVzz/h, for the isotope's tabulated quadrupole moment Q (Stone, IAEA, INDC(NDS)-0833, 2021).", "Spin–orbit coupling is left out, which can move the gradients at and beside Tl. In our tests it moved some heavy elements' by next to nothing, and Bi's in Bi₂Se₃ by over half.", "We haven't compared a gradient at Tl with measurement, so the known error doesn't cover it."], "caution": "Some of these results are doubtful; see the notes after them.", "values": {"sites": {"Ba": {"Vzz_1e21_V_per_m2": 3.44, "asymmetry": 0.0, "isotope": "137Ba", "quadrupole_coupling_size_MHz": 19.7, "highest_NQR_line_MHz": 9.83}, "Mg": {"Vzz_1e21_V_per_m2": 0.15, "asymmetry": 0.0, "Vzz_axis": "along c", "isotope": "25Mg", "quadrupole_coupling_size_MHz": 0.729, "highest_NQR_line_MHz": 0.219}, "Tl": {"Vzz_1e21_V_per_m2": 7.16, "asymmetry": 0.0}}}, "structure": {"origin_choice": 2, "cell": {"a": 4.983, "c": 8.267}, "sites": [["Ba", "2c", 0.25, 0.25, 0.3318], ["Mg", "2a", 0.75, 0.25, 0], ["Tl", "2c", 0.25, 0.25, 0.7904]], "relaxed_in": "r²SCAN", "starting_structure": "a calculated one from the Open Quantum Materials Database"}, "ground_state": {"method": "r²SCAN", "program": "dft", "energy_above_hull_meV_per_atom": 0, "magnetic_order": "none"}, "notes_on_the_results": {"notes": ["At Ba and Tl, a coarser mesh of k-points may change the gradient by up to a quarter, or by 0.04 × 10²¹ V/m² where it is small."]}, "run_times": {"this_property": ["r²SCAN single point with electric field gradients (6 atoms, 1,960 k-points): 5 s on 16 vCPUs (AMD EPYC).", "r²SCAN single point with electric field gradients (6 atoms, 968 k-points): 10 s on 4 vCPUs (AMD EPYC).", "Together these used 2.0 vCPU-minutes."]}}